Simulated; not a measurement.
{"formula": "Fe3OF5", "space_group": "Pm", "property": "a calculation that gave no result", "of": {"calculation": "magnetocrystalline anisotropy", "settings": {"functional": "r2SCAN", "self-consistent": false}}, "method": {"name": "magnetocrystalline anisotropy, for the crystal as relaxed in r²SCAN+U (U = 2.5 eV on Fe)", "program": "dft"}, "notes": ["The remaining notes are on the crystal's structure and ground state.", "In our tests on five chlorides and bromides, the gap in r²SCAN with a U was up to 1.5 eV too narrow. We have tested no fluoride, whose gap may be several eV too narrow.", "r²SCAN+U can choose the wrong magnetic order, or give one to a crystal that really has none."], "caution": "The crystal's structure or ground state is in some doubt; see the notes after the results.", "structure": {"cell": {"a": 6.7, "b": 3.146, "c": 10.58, "beta": 108.28}, "sites": [["Fe", "1a", 0, 0, 0], ["Fe", "1a", 0.297, 0, 0.6512], ["Fe", "1a", 0.6326, 0, 0.325], ["Fe", "1b", 0.144, 0.5, 0.3502], ["Fe", "1b", 0.4535, 0.5, 0.9896], ["Fe", "1b", 0.8027, 0.5, 0.6648], ["O", "1a", 0.1974, 0, 0.4568], ["O", "1b", 0.1641, 0.5, -0.0009], ["F", "1a", 0.0648, 0, 0.2003], ["F", "1a", 0.4105, 0, 0.8528], ["F", "1a", 0.546, 0, 0.1289], ["F", "1a", 0.7337, 0, 0.5229], ["F", "1a", 0.8626, 0, 0.805], ["F", "1b", 0.0974, 0.5, 0.6682], ["F", "1b", 0.4204, 0.5, 0.3196], ["F", "1b", 0.5074, 0.5, 0.6588], ["F", "1b", 0.7792, 0.5, 0.0008], ["F", "1b", 0.8396, 0.5, 0.3235]], "relaxed_in": "r²SCAN+U (U = 2.5 eV on Fe)", "starting_structure": "a calculated one from the Alexandria database"}, "ground_state": {"method": "r²SCAN+U", "program": "dft", "energy_above_hull_meV_per_atom": 27, "magnetic_order": "ferrimagnetic"}, "notes_on_the_results": {"notes": ["The anisotropy is not settled, since the spins' response to spin–orbit coupling comes out unstable. An unstable response may be the method's fault, or the calculated collinear order may be no minimum.", "The remaining notes are on the crystal's structure and ground state.", "Another structure of this formula, one from the Materials Project in space group C2/m, lies 13 meV per atom below the crystal.", "Its opposed Fe moments are equal, as in an antiferromagnet, and it counts as ferrimagnetic only because no symmetry relates their sites.", "In rougher runs, whose k-points may differ, another magnetic order lies only 3.2 meV per Fe above the one that is given, and has a gap in r²SCAN+U that is about 0.4 eV wider."]}, "run_times": {"this_calculation": ["r²SCAN single point with force-theorem magnetic anisotropy, stopped by an error, 3 runs (18 atoms, 72 k-points, spin-polarised): 79 s to 5.2 min each on 16 vCPUs, summing to 8.9 min."]}}